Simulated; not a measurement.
{"formula": "ScAlO3", "space_group": "P2_1/m", "property": "band gap under pressure", "method": {"name": "r²SCAN, from cells of slightly less and more volume with the shape and atoms relaxed, at 0 K", "program": "dft", "known_error": "In our tests of r²SCAN on nine mostly stiff crystals without moments, the gap's dE/d ln V was on average 1.0 eV from the measured one and its dE/dP 7 meV per GPa, though a soft crystal's error per GPa can be many times that."}, "notes": ["The remaining notes are on the crystal's structure and ground state.", "The gap in r²SCAN is typically 20 to 30% too narrow, by our tests."], "structure": {"cell": {"a": 5.157, "b": 3.236, "c": 7.434, "beta": 107.38}, "sites": [["Sc", "2e", 0.0477, 0.25, 0.3257], ["Al", "2e", 0.475, 0.25, 0.8347], ["O", "2e", 0.1943, 0.25, 0.6122], ["O", "2e", 0.6507, 0.25, 0.1063], ["O", "2e", 0.7651, 0.25, 0.7575]], "relaxed_in": "r²SCAN", "starting_structure": "a calculated one from the Alexandria database"}, "values": {"gap_slope_with_pressure_meV_per_GPa": 22.7, "gap_slope_with_log_volume_eV": -3.62, "least_direct_gap_slope_with_log_volume_eV": -3.03, "hydrostatic_bulk_modulus_GPa": 160}, "measured": ["Measured on ScAlO3 (GdFeO3-type perovskite, Pnma): bulk modulus 218 GPa (isothermal, from high-pressure compression).", "Measured on ScAlO3 (orthorhombic perovskite, Pnma): bulk modulus 218 GPa (298 K).", "Measured on ScAlO3 (Pnma): bulk modulus 218 GPa (isothermal equation of state from diffraction to 5.2 GPa)."], "ground_state": {"method": "r²SCAN", "program": "dft", "energy_above_hull_meV_per_atom": 31, "band_gap_eV": 5.43, "magnetic_order": "none"}, "notes_on_the_results": {"notes": ["With 2% less and more volume (steps of 0.02 in ln V), and the shape and atoms relaxed, the pressure changes by +3.32 and −3.07 GPa, which is a bulk modulus of 160 GPa. Each 1% of volume changes a by 0.40%, b by 0.31% and c by 0.30%, and the angles too.", "The r²SCAN gap changes by +72 meV when squeezed and by −73 meV when stretched, so dE/d ln V is −3.62 eV and dE/dP is 22.7 meV per GPa.", "The least direct gap changes by +59 meV when squeezed and by −62 meV when stretched, so its dE/d ln V is −3.03 eV and its dE/dP is 19.0 meV per GPa.", "The remaining notes are on the crystal's structure and ground state.", "Another structure of this formula, a measured one (COD 1544886) in space group Pnma, lies 17 meV per atom below the crystal."]}, "run_times": {"this_property": ["r²SCAN relaxation in a fixed cell, 7 runs (10 atoms, 324 k-points): from 7 s (1 step) to 17 s (5 steps) on 16 vCPUs (AMD EPYC), summing to 82 s.", "r²SCAN single point with band energies, 3 runs (10 atoms, 80 k-points, bands at 72 k-points): 6 to 10 s each on 4 vCPUs (AMD EPYC), summing to 22 s.", "Together these used 23 vCPU-minutes."]}}